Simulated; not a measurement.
{"fragment": "CH3O", "formula": "CH3O", "covered_by": "PhEt*, 2 in the cell, or 1.3 a nm²", "abbreviations": {"PhEt": "ethylbenzene, C8H10"}, "face": "Ru(0001)", "about": "Part of a network of reactions for the thermal atomic layer deposition of Ru on itself. The slab was cut from the crystal at rev-vdW-DF2's lattice (a = 2.711, c = 4.276 Å), and is 6.4 Å thick, with its lowest 50% of atoms held. In rev-vdW-DF2's tests of this slab with Cl, CO and an adatom, a finer k-mesh than the energies' moved an energy of adsorption by up to 0.01 eV (0.5%), a wider cell (where the site was the same) by 0.01 eV (0.6%), and more held layers by 0.07 eV (3.3%), where the percentages are of those energies' mean size.", "method": "Plane-wave PAW DFT in our DFT code. rev-vdW-DF2 made the structures and vibrations, from starts that learned potentials proposed, and r²SCAN+rVV10, optB88-vdW and RPBE are single points on those structures. optB88-vdW is close kin to rev-vdW-DF2, so their agreement shows little. RPBE has no dispersion, so it binds large fragments too weakly, to the slab and to each other. A star marks what is adsorbed. Energies are electronic, with no zero-point energy unless they say so. PET-MAD ran with D3 dispersion. The slab is Ru100, with its lowest 50 atoms held, in a cell of 1.59 nm² by 25 Å, with a dipole correction. Its k-mesh is 2×2 shifted for structures and 3×3 shifted for energies, which are extrapolated from a Gaussian smearing of 0.2 eV. Each energy had a search for lower electronic states. rev-vdW-DF2's also tested for a magnet, and the other methods have spin only where it found one. In a bond or a structure the slab's atoms are marked (s) and the layer's (l), and z is from the slab's highest atom under the layer alone. Atoms count as bonded within 1.22 times the sum of their covalent radii plus 0.1 Å, and hollows of different stacking aren't told apart. Wavenumbers are with the slab held still, so by the reduced mass the stretch of a bond to one of its atoms is too low, by up to about half where that atom is much the lighter. The layer is held still too, so the stretch of a heavy atom's bond to one of its light atoms can be several times too low. The layer's copies are spectators, and whatever the equation names is added to them. Every structure has that same count, which stay whole on the slab but are arranged anew, and its energy is taken against the layer alone, as its own search arranged it, which needn't be the lowest way. What is added can squeeze the spectators into the rest of a small cell, which can cost more than on a wide face at this coverage. Only a metal atom that is added, bare or in a complex, may bond to spectators, and not if one of its ligands is their like. Any other bond to one counts as another species, and so as another step. Whether such a layer would form, or last at a process's temperature, isn't tested here.", "the_layer_alone_in_rev-vdW-DF2": {"copies_by_their_bonds": {"C to 1 Ru (×5)": 2}}, "known_errors": ["Against 9 binding energies of H, O and small molecules on Ru, Rh and Ir, derived from measurements, the mean absolute error was 0.33 eV (29% of the mean size) in rev-vdW-DF2, 0.49 (43%) in r²SCAN+rVV10, 0.33 (29%) in optB88-vdW and 0.29 (25%) in RPBE. In rev-vdW-DF2, all of them were too strong. RPBE's error is mostly that of NH₃ and two alkanes, which it binds too weakly or not at all. In rev-vdW-DF2, 7 differences between them of over 0.2 eV (0.61 on average) were 25% off, and 100% had the right sign. So rev-vdW-DF2 missed our pass mark (0.2 eV and 25%, with differences under 50% off and 85% right in sign). Trends between faces are barely tested. No measured case had a halogen, a precursor or a large ligand, or was on Mo or a compound.", "That check is of clean faces. Among spectators only two values were checked, water's binding among O on Ru and CO's barrier to burning among O on Rh (with 0.44 of a layer, against the measured 0.5), and the mean absolute error was 0.18 eV (20% of the mean size) in rev-vdW-DF2, 0.33 (37%) in r²SCAN+rVV10, 0.18 (21%) in optB88-vdW and 0.27 (30%) in RPBE. These are too few for a pass.", "A lower arrangement may exist. A fragment that is no step's reactant has seldom had such a start.", "Of 161 random states and tops on covered faces, a search twice as long from another seed found one lower by over 0.1 eV for 29 (18%), by 1.12 eV at most, and only a higher one for 25. It found one for 1 of the 2 that had none.", "In 14 random cases with no spin in the narrower cells, VASP's r²SCAN+rVV10 gave the saddles' heights over their two ends within 0.008 eV of this program's on average (1.0% of their mean size), and 0.04 eV at worst."], "search": "The learned potential PET-MAD relaxed 73 starts, and then 32 changes to the lowest. Some were set aside, as a spectator broke up (1 start); it broke up (1 start). Another learned potential relaxed the lowest again. DFT relaxed 4 of the proposed structures.", "reaction": "CH4(g) + H2O(g) → CH3O* + 1.5 H2(g)", "its_energy_eV": {"covered": {"rev-vdW-DF2": 0.5, "r²SCAN+rVV10": 0.51, "optB88-vdW": 0.42, "RPBE": 1.35, "range": "0.93 eV, 134% of their mean size (0.09 eV without RPBE)", "signs": "agree"}, "clean": {"rev-vdW-DF2": 0.34, "r²SCAN+rVV10": 0.32, "optB88-vdW": 0.28, "RPBE": 1.18}}, "rise_from_the_clean_face_eV": {"rev-vdW-DF2": 0.16, "r²SCAN+rVV10": 0.19, "optB88-vdW": 0.14, "RPBE": 0.17, "range": "0.05 eV, 30% of their mean size (0.05 eV without RPBE)", "signs": "agree"}, "in_rev-vdW-DF2": {"bonded": "O to 3 Ru", "bonded_on_the_clean_face": "O to 3 Ru", "bonds_to_the_slab_Å": {"O5–Ru(s)": [2.18, 2.18, 2.18]}, "own_bonds_Å": {"C1–H2": 1.1, "C1–H3": 1.1, "C1–H4": 1.1, "C1–O5": 1.42}, "bader_charge_e": -0.51, "bader_charges_e": {"C1": 0.5, "H2": 0.02, "H3": 0.0, "H4": 0.01, "O5": -1.05}, "work_function_eV": {"the_layer_alone": 3.92, "with_it": 3.71}, "wavenumbers_cm-1": "83 90 162 281 289 297 1005 1120 1122 1396 1421 1430 2898 2967 2982", "to_the_nearest_spectators_Å": ["H4–H(l) 2.71", "H3–H(l) 2.87"], "structure_Å": "C1 0.00 0.00 2.90; H2 -0.02 1.04 3.25; H3 -0.89 -0.53 3.28; H4 0.92 -0.49 3.26; O5 -0.02 -0.02 1.47; Ru(s) 1.33 0.76 -0.06; Ru(s) -0.03 -1.55 -0.07; Ru(s) -1.37 0.76 -0.05; H(l) 1.27 -3.08 2.53; H(l) -3.28 -1.78 2.30"}, "notes": ["Some of the clean face's values are from a cell of another width."], "run_times": ["a search for a fragment's layers with the learned potential PET-MAD (208 atoms): 3,954 s on 16 vCPUs (AMD EPYC).", "anneals by molecular dynamics, and relaxations with a learned potential, and not DFT (136 atoms): 114 s on one shared H100.", "relaxations with a learned potential, and not DFT, 2 runs (136 to 141 atoms): 2 s each on one shared H100.", "rev-vdW-DF2 relaxation of a slab in our DFT code, 8 runs (136 to 141 atoms): 252 to 799 s each on 16 vCPUs (AMD EPYC, Intel Xeon).", "rev-vdW-DF2 single point on a slab in our DFT code, with a search for lower electronic states, 3 runs (136 to 141 atoms): 80 to 3,485 s each on 16 vCPUs (AMD EPYC, Intel Xeon).", "a search for a fragment's poses with the learned potential PET-MAD (105 atoms): 223 s on 16 vCPUs (Intel Xeon).", "a search for a fragment's poses among spectators with the learned potential PET-MAD (141 atoms): 577 s on 16 vCPUs (AMD EPYC).", "r²SCAN+rVV10 single point on a slab in our DFT code, with a search for lower electronic states, 2 runs (136 to 141 atoms): 372 to 437 s each on 16 vCPUs (AMD EPYC).", "optB88-vdW single point on a slab in our DFT code, with a search for lower electronic states, 2 runs (136 to 141 atoms): 120 to 129 s each on 16 vCPUs (AMD EPYC).", "RPBE single point on a slab in our DFT code, with a search for lower electronic states, 2 runs (136 to 141 atoms): 109 to 200 s each on 16 vCPUs (AMD EPYC, Intel Xeon).", "rev-vdW-DF2 force constants of an adsorbate by finite differences in our DFT code (141 atoms): 1,964 s on 16 vCPUs (Intel Xeon)."]}